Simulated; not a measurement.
{"formula": "Nd3CuSnS7", "space_group": "P6_3", "property": "surface energy and band edges", "of": {"face": "(1 0 -1 1)", "terminations": ["NdS, with 2 S (out of 3 S) at 0.18 Å, NdS at 0.35 Å and CuSn at 1.56 Å beneath it as cut", "S (out of 3 S), with Nd at 0.51 Å beneath it as cut"]}, "method": {"name": "r²SCAN on a slab", "program": "our DFT code"}, "notes": ["The cut isn't flat, but goes round some atoms.", "The slab's two sides differ, so its energy and stress are their means, and any pair of numbers is in the order of the terminations.", "The slab is bare and stoichiometric. A learned potential (PET-OMat) chose its cut.", "The values leave out spin–orbit coupling.", "The remaining notes are on the crystal's structure and ground state.", "Nd is calculated as trivalent, with its 4f electrons held in the core, so their moment and levels are left out. Its PAW file is pslibrary's, regenerated with an added f projector that was set by agreement with VASP.", "r²SCAN puts Cu's and Ag's filled d levels too high, so such a compound's gap is typically 0.6 to 1.1 eV too narrow, and can close.", "The ground state's values with spin–orbit coupling are our DFT code's without it, plus the changes that VASP finds in r²SCAN, since our DFT code can't add it with our PAW files that hold 4f electrons in the core."], "caution": "Some of these results are doubtful; see the notes after them.", "structure": {"cell": {"a": 10.079, "c": 6.232}, "sites": [["Nd", "6c", 0.144, 0.3589, 0], ["Cu", "2a", 0, 0, 0.0827], ["Sn", "2b", "1/3", "2/3", 0.4294], ["S", "2b", "1/3", "2/3", 0.8096], ["S", "6c", 0.0875, 0.568, 0.26], ["S", "6c", 0.1054, 0.2545, 0.5607]], "relaxed_in": "r²SCAN", "starting_structure": "a calculated one from the Materials Project", "slab": {"atoms": 96, "thickness_A": 20.3, "surface_cell": {"a": 10.08, "b": 11.85, "gamma": 64.8}}}, "values": {"mean_surface_energy_J_per_m2": null, "ionisation_energy_eV": null, "electron_affinity_eV": null}, "ground_state": {"method": "r²SCAN", "program": "our DFT code", "energy_above_hull_meV_per_atom": 0, "magnetic_order_without_4f_moments": "none"}, "notes_on_the_results": {"notes": ["As cut, the slab has an electric field inside, from a polar cut or from charge that passes between its sides, and it wasn't relaxed. Another termination of this face needn't have one. Such a field tilts a slab's levels, and makes its energy depend on its thickness. So its figures are unreliable, and none is given as a value.", "The cut breaks 13.0 Nd–S (2.89 to 3.15 Å) bonds per nm², besides 2.8 Nd–S (3.61 Å) contacts, for the two new faces together."], "on_the_method": {"known_error": "None applies, since it gives no value."}}, "run_times": {"this_property": ["The learned potential PET-OMat, first guess at the structure, which DFT may not use (24 atoms): 8 s on 4 vCPUs (Intel Xeon).", "The learned potential PET-OMat, screening and relaxations of candidate slabs, 4 runs (at most 128 atoms): from 65 s (1 face) to 7.5 min (13 faces) on 16 vCPUs, summing to 13 min.", "Our DFT code, r²SCAN relaxation in a fixed cell, 14 runs (cell with vacuum): from 28 s (48 atoms, 6 k-points, 4 steps) to 15 min (144 atoms, 12 k-points, 7 steps) on 16 vCPUs, summing to 36 min.", "Our DFT code, r²SCAN single point, 26 runs: from 14 s (48 atoms, 16 k-points) to 17 min (144 atoms, 24 k-points, cell with vacuum) on 16 vCPUs, summing to 63 min.", "Our DFT code, r²SCAN single point, 7 runs: from 16 s (24 atoms, 16 k-points) to 90 s (24 atoms, 40 k-points) on 4 vCPUs, summing to 4.7 min.", "Our DFT code, r²SCAN single point with band energies, 4 runs (8 k-points, bands at 14 k-points, cell with vacuum): from 93 s (72 atoms) to 3.1 min (96 atoms) on 16 vCPUs (AMD EPYC), summing to 9.1 min.", "Our DFT code, r²SCAN single point with band energies, 2 runs (24 atoms, bands at 1 k-point): 17 s (16 k-points) and 26 s (36 k-points) on 4 vCPUs (AMD EPYC).", "Our DFT code, HSE06 single point with band energies (24 atoms, 36 k-points, bands at 2 k-points): 2.2 min on 32 vCPUs (AMD EPYC).", "Our DFT code, HSE06 single point, 4 runs (cell with vacuum): from 19 min (48 atoms, 4 k-points) to 30 min (72 atoms, 2 k-points) on 16 vCPUs (AMD EPYC), summing to 90 min.", "Our DFT code, HSE06 single point, 2 runs (cell with vacuum): 12 min (72 atoms, 2 k-points) and 2.1 h (96 atoms, 4 k-points) on 32 vCPUs (AMD EPYC).", "Together these used 130 vCPU-hours.", "These runs were for 8 cuts of its faces together."]}}